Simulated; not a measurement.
{"material": "amorphous SiO₂/largely crystalline HfO₂ with an oxide layer of 50% Bi and 50% Rb", "family": "dipole layers between amorphous silica and largely crystalline hafnia", "design": {"dopant": "Rb", "codopant": "Bi", "share": 50}, "added_cations_1e14_per_cm2": {"Bi": 3.63, "Rb": 3.63}, "method": "Learned potentials made this structure. NEP89 quenched the two films, and PET-MAD relaxed them, and then, with every mass set to 25 u, melted the middle of the stack at 5000 K, held it at 3200 K for 4.5 ps, cooled it to 1400 K in 9 ps and then to 100 K, and relaxed it. r²SCAN at 500 eV (PAW, Γ point, dipole correction) then relaxed it for up to 12 steps, towards 0.12 eV/Å. Atoms tagged 0 stayed where the potentials put them, and those tagged 2 moved as one body. The undoped stacks' and crystalline oxides' values were calculated beforehand in the DFT code, with the same PAW files. A threshold shift is the vacuum step of a blank, which is the same stack with a layer of HfO₂, less this stack's.", "check_against_measurements": "This method missed its check: for six elements, differences between mean shifts were 0.32 V off, where 0.25 was allowed and predicting no change gives 0.44. That supports a large change's direction, and not its size. The other quantities are unchecked. No measured shift was compared for Bi. No measured shift was compared for Rb.", "limits": "There is no silicon channel, gate metal or fixed charge, and the layer was put at the interface by hand. The potentials have no explicit long-range electrostatics. PET-MAD's energies favour large dipoles more than r²SCAN's do, so it probably exaggerates differences between layers. The slab's free faces can set its gap. The melt's height is fixed by an assumed volume for each oxide, which the added thickness mostly repeats.", "note": "This is one small glass. Its step scatters from glass to glass by 0.6 to 1.2 V, depending on the layer, so only the mean of many is a prediction. A state's shares are as the DFT code divides it among the atoms, and another division would give other shares.", "zero_of_the_shifts": "The blank only adds HfO₂ to HfO₂, which should shift nothing, yet its vacuum step lies 0.26 ± 0.05 V from that of the stack with no layer, for an unknown cause. So the zero of these shifts is unsure by about that much, and those from the blank were mostly more negative than the measured ones.", "threshold_shift_of_all_cells_V": {"mean": -1.422, "standard_error": 0.084, "cells": 125, "mean_from_the_stack_with_no_layer": -1.171}, "r2SCAN": {"vacuum_step_hafnia_less_silica_eV": -0.566, "slab_gap_eV": 3.682, "highest_filled_state_shares": {"Si": 0.0, "O": 0.96, "Hf": 0.04, "Bi": 0.0, "Rb": 0.0}, "lowest_empty_state_shares": {"Si": 0.0, "O": 0.39, "Hf": 0.51, "Bi": 0.09, "Rb": 0.01}, "threshold_shift_V": -0.285, "largest_force_left_eV_per_angstrom": 0.095, "dopants": {"Bi": {"effective_coordination_number": 3.95, "oxygen_bond_angstrom": 2.216, "share_of_its_oxygens_on_Si": 0.62, "share_of_its_oxygens_on_Hf": 0.56}, "Rb": {"effective_coordination_number": 4.4, "oxygen_bond_angstrom": 2.898, "share_of_its_oxygens_on_Si": 0.93, "share_of_its_oxygens_on_Hf": 0.29}}, "Si_O_Si_bridges": 39, "oxygens_on_one_Si": 18, "O_O_bonds": 0}, "structure_from_the_learned_potentials": {"cell_angstrom": [10.5, 10.5, 30.0], "elements": "Si O Si O O O O O O Si O O O O Si Si O Si O Si O O O O Si O Si Si O O Si O O Si Si Si O O O Si O Si O O O Si Si Si Si O O O O O O O O O O O Si Si O O Si O O Si O O O O O O O Hf Hf O O Hf O O O Hf O O Hf O Hf O O Hf O Hf O O Hf Hf O O Hf O O Hf O O O O Hf Hf Hf O O O O O Hf O Hf O O O O O O O O Hf Hf O O O Hf Hf Hf O O O O O O Hf Hf O Bi O O Rb Rb Bi Rb O Bi O O Rb O Bi O O", "tags": "0001010000110101000111100111100111110110010100100001100100011101111000111121211111212121212121111122121121212222111221222221121112212212122212221111111111111111", "positions_angstrom": [[9.522, 5.212, 6.701], [1.116, 10.161, 7.911], [8.882, 2.516, 6.694], [6.113, 2.126, 11.198], [2.77, 6.05, 5.868], [1.551, 2.982, 12.847], [8.828, 3.955, 5.917], [6.67, 3.954, 9.267], [2.35, 8.626, 5.986], [1.227, 9.735, 6.322], [1.206, 7.142, 16.143], [8.587, 5.507, 12.741], [7.623, 1.512, 6.427], [7.141, 0.357, 12.925], [9.323, 7.994, 6.64], [3.466, 4.444, 9.418], [2.025, 3.406, 5.606], [4.542, 7.228, 9.151], [2.175, 1.933, 7.657], [2.657, 9.188, 10.597], [8.511, 1.302, 10.787], [0.442, 4.913, 17.252], [9.099, 6.768, 16.194], [5.944, 7.46, 8.333], [6.15, 8.318, 6.953], [4.27, 3.089, 9.703], [9.584, 5.539, 11.432], [10.322, 8.11, 9.707], [2.706, 0.206, 9.832], [8.635, 5.38, 8.068], [1.447, 2.0, 6.199], [9.615, 9.474, 10.229], [7.948, 2.92, 12.852], [0.019, 0.11, 17.592], [8.37, 4.198, 13.751], [10.477, 6.49, 16.968], [1.71, 0.561, 5.478], [2.568, 9.444, 12.145], [3.015, 5.909, 18.766], [3.375, 7.465, 6.437], [9.518, 6.581, 5.858], [7.461, 1.586, 12.018], [7.717, 8.217, 6.533], [4.398, 5.743, 9.779], [3.365, 7.484, 8.062], [2.111, 4.739, 6.582], [1.903, 4.355, 12.002], [8.258, 4.146, 9.044], [6.875, 0.624, 7.593], [3.033, 4.495, 7.878], [9.944, 7.774, 8.147], [7.027, 2.202, 16.431], [0.53, 5.249, 12.054], [5.924, 9.937, 7.045], [8.842, 2.826, 8.292], [0.183, 1.255, 9.464], [4.935, 7.755, 5.981], [0.576, 4.932, 7.08], [10.242, 9.147, 5.952], [1.417, 8.254, 9.994], [9.23, 0.438, 9.632], [5.803, 2.648, 9.709], [5.98, 1.523, 8.585], [9.636, 6.977, 10.687], [5.29, 8.683, 16.161], [9.047, 4.392, 10.426], [9.237, 0.333, 16.601], [1.67, 0.915, 8.809], [10.326, 1.927, 6.322], [8.086, 10.448, 8.438], [2.208, 4.304, 10.411], [2.968, 5.05, 12.988], [10.466, 6.959, 18.589], [1.334, 6.137, 20.842], [1.406, 4.566, 24.517], [2.641, 2.18, 17.766], [8.411, 6.011, 22.987], [10.135, 10.044, 19.073], [8.194, 4.848, 17.72], [1.064, 4.926, 19.24], [0.501, 1.642, 18.074], [5.904, 10.185, 16.109], [6.654, 2.176, 22.511], [10.126, 1.621, 20.097], [1.399, 2.123, 24.454], [4.698, 5.895, 20.767], [3.154, 3.419, 24.093], [4.407, 3.188, 17.862], [6.656, 3.426, 24.098], [2.141, 3.341, 19.288], [4.909, 9.817, 24.514], [4.889, 4.951, 18.891], [10.152, 7.418, 22.496], [3.119, 10.363, 20.334], [8.414, 0.991, 20.946], [4.462, 8.725, 20.204], [7.36, 0.249, 17.334], [7.208, 6.688, 16.931], [6.659, 10.146, 22.7], [8.411, 9.823, 24.511], [6.634, 1.673, 20.299], [3.159, 4.89, 22.702], [3.162, 0.396, 18.451], [10.032, 7.978, 20.378], [10.155, 10.145, 22.69], [6.344, 3.682, 19.888], [3.153, 2.168, 22.506], [7.614, 8.612, 17.731], [4.909, 0.76, 22.991], [10.158, 8.672, 24.08], [1.406, 0.757, 22.979], [10.147, 2.172, 22.5], [9.721, 3.802, 14.589], [3.764, 8.719, 15.564], [8.84, 6.161, 20.782], [8.407, 2.13, 24.463], [4.909, 6.008, 22.99], [6.408, 0.018, 19.088], [3.16, 8.671, 24.084], [6.669, 7.424, 22.505], [3.162, 7.417, 22.501], [3.16, 10.142, 22.693], [4.903, 4.569, 24.522], [4.102, 8.347, 10.275], [1.383, 0.884, 20.83], [1.408, 7.375, 24.449], [4.822, 0.941, 20.878], [3.146, 7.171, 20.436], [8.063, 4.775, 19.674], [8.418, 7.38, 24.462], [6.658, 4.896, 22.708], [8.223, 8.648, 20.412], [8.406, 0.764, 22.985], [1.408, 6.003, 22.983], [6.478, 8.459, 19.484], [4.901, 2.126, 24.467], [8.22, 1.912, 18.709], [4.914, 7.376, 24.46], [8.408, 4.574, 24.518], [10.157, 4.89, 22.697], [6.668, 6.34, 19.041], [6.664, 8.673, 24.09], [10.154, 3.42, 24.089], [1.409, 9.817, 24.504], [5.549, 3.535, 15.755], [9.914, 3.724, 19.796], [7.243, 4.609, 14.858], [4.253, 0.924, 12.998], [4.226, 7.376, 13.089], [9.048, 3.048, 16.864], [0.658, 0.428, 13.661], [2.3, 2.547, 15.828], [1.494, 4.183, 14.713], [6.274, 7.637, 15.364], [5.61, 5.268, 16.97], [8.233, 8.424, 13.528], [1.759, 8.724, 20.304], [2.492, 8.435, 17.228], [5.19, 8.031, 17.666], [1.15, 9.967, 16.653]]}, "structure_after_r2SCAN": {"cell_angstrom": [10.5, 10.5, 30.0], "elements": "Si O Si O O O O O O Si O O O O Si Si O Si O Si O O O O Si O Si Si O O Si O O Si Si Si O O O Si O Si O O O Si Si Si Si O O O O O O O O O O O Si Si O O Si O O Si O O O O O O O Hf Hf O O Hf O O O Hf O O Hf O Hf O O Hf O Hf O O Hf Hf O O Hf O O Hf O O O O Hf Hf Hf O O O O O Hf O Hf O O O O O O O O Hf Hf O O O Hf Hf Hf O O O O O O Hf Hf O Bi O O Rb Rb Bi Rb O Bi O O Rb O Bi O O", "tags": "0001010000110101000111100111100111110110010100100001100100011101111000111121211111212121212121111122121121212222111221222221121112212212122212221111111111111111", "positions_angstrom": [[9.522, 5.212, 6.701], [1.116, 10.161, 7.911], [8.882, 2.516, 6.694], [6.069, 2.079, 11.187], [2.77, 6.05, 5.868], [1.33, 3.002, 12.724], [8.828, 3.955, 5.917], [6.67, 3.954, 9.267], [2.35, 8.626, 5.986], [1.227, 9.735, 6.322], [1.059, 7.144, 15.895], [8.534, 5.583, 12.647], [7.623, 1.512, 6.427], [7.238, 0.377, 12.905], [9.323, 7.994, 6.64], [3.452, 4.447, 9.415], [2.025, 3.406, 5.606], [4.542, 7.228, 9.151], [2.175, 1.933, 7.657], [2.669, 9.196, 10.585], [8.497, 1.36, 10.736], [0.281, 4.929, 17.028], [8.949, 6.783, 15.968], [5.944, 7.46, 8.333], [6.15, 8.318, 6.953], [4.262, 3.102, 9.701], [9.578, 5.591, 11.385], [10.329, 8.144, 9.695], [2.712, 0.207, 9.821], [8.635, 5.38, 8.068], [1.447, 2.0, 6.199], [9.638, 9.515, 10.221], [7.866, 2.999, 12.753], [-0.141, 0.119, 17.351], [8.267, 4.284, 13.643], [10.33, 6.51, 16.736], [1.71, 0.561, 5.478], [2.582, 9.42, 12.132], [2.843, 5.926, 18.512], [3.375, 7.465, 6.437], [9.518, 6.581, 5.858], [7.455, 1.615, 11.981], [7.717, 8.217, 6.533], [4.379, 5.75, 9.789], [3.365, 7.484, 8.062], [2.111, 4.739, 6.582], [1.828, 4.338, 11.926], [8.258, 4.146, 9.044], [6.875, 0.624, 7.593], [3.033, 4.495, 7.878], [9.944, 7.774, 8.147], [6.864, 2.22, 16.189], [0.536, 5.359, 12.005], [5.924, 9.937, 7.045], [8.842, 2.826, 8.292], [0.187, 1.276, 9.447], [4.935, 7.755, 5.981], [0.576, 4.932, 7.08], [10.242, 9.147, 5.952], [1.425, 8.266, 9.978], [9.229, 0.467, 9.618], [5.79, 2.646, 9.71], [5.98, 1.523, 8.585], [9.608, 7.025, 10.648], [5.137, 8.697, 15.922], [9.079, 4.409, 10.401], [9.079, 0.339, 16.356], [1.67, 0.915, 8.809], [10.326, 1.927, 6.322], [8.086, 10.448, 8.438], [2.148, 4.305, 10.341], [2.952, 4.917, 12.921], [10.327, 6.995, 18.337], [1.158, 6.157, 20.593], [1.234, 4.596, 24.263], [2.488, 2.183, 17.563], [8.239, 6.041, 22.733], [9.96, 10.053, 18.826], [8.033, 4.856, 17.489], [0.879, 4.932, 19.01], [0.35, 1.648, 17.832], [5.736, 10.204, 15.846], [6.482, 2.205, 22.257], [9.953, 1.628, 19.857], [1.227, 2.152, 24.201], [4.534, 5.923, 20.515], [2.983, 3.448, 23.84], [4.249, 3.204, 17.615], [6.484, 3.455, 23.844], [1.984, 3.371, 19.062], [4.737, 9.847, 24.26], [4.713, 4.969, 18.651], [9.981, 7.448, 22.242], [2.952, 10.37, 20.099], [8.238, 1.022, 20.698], [4.289, 8.737, 19.963], [7.202, 0.24, 17.089], [7.046, 6.684, 16.683], [6.487, 10.175, 22.447], [8.24, 9.853, 24.258], [6.454, 1.683, 20.048], [2.987, 4.919, 22.448], [3.012, 0.403, 18.216], [9.872, 7.999, 20.129], [9.984, 10.174, 22.436], [6.171, 3.688, 19.629], [2.982, 2.198, 22.252], [7.432, 8.624, 17.466], [4.737, 0.79, 22.738], [9.987, 8.702, 23.826], [1.235, 0.786, 22.725], [9.976, 2.202, 22.246], [9.603, 3.9, 14.489], [3.617, 8.735, 15.309], [8.696, 6.176, 20.516], [8.235, 2.16, 24.209], [4.737, 6.038, 22.736], [6.244, 0.024, 18.841], [2.988, 8.7, 23.83], [6.497, 7.453, 22.251], [2.99, 7.446, 22.247], [2.989, 10.171, 22.439], [4.731, 4.599, 24.268], [4.119, 8.366, 10.252], [1.214, 0.903, 20.577], [1.236, 7.405, 24.195], [4.653, 0.954, 20.628], [2.968, 7.182, 20.182], [7.879, 4.8, 19.438], [8.247, 7.409, 24.208], [6.486, 4.926, 22.454], [8.056, 8.65, 20.144], [8.235, 0.794, 22.731], [1.236, 6.033, 22.729], [6.296, 8.472, 19.244], [4.73, 2.156, 24.214], [8.051, 1.894, 18.453], [4.742, 7.406, 24.206], [8.236, 4.603, 24.265], [9.986, 4.92, 22.444], [6.504, 6.357, 18.791], [6.492, 8.703, 23.836], [9.982, 3.449, 23.836], [1.238, 9.847, 24.25], [5.39, 3.565, 15.526], [9.725, 3.725, 19.531], [7.094, 4.703, 14.697], [4.429, 0.606, 13.258], [4.219, 7.226, 12.942], [8.881, 3.042, 16.665], [0.66, 0.44, 13.52], [2.163, 2.511, 15.629], [1.377, 4.199, 14.598], [6.122, 7.655, 15.126], [5.407, 5.311, 16.729], [8.351, 8.474, 13.526], [1.596, 8.738, 20.046], [2.346, 8.436, 16.98], [5.008, 8.065, 17.429], [0.985, 9.956, 16.419]]}, "run_times": ["melt and quench of 2 cells with the learned potential PET-MAD, 64 runs (160 atoms): 1,852 to 6,949 s each on 4 vCPUs (AMD EPYC, Intel Xeon).", "r²SCAN relaxation, 125 runs (160 atoms): 99 to 931 s each on 16 vCPUs (AMD EPYC, Intel Xeon).", "HSE06 single point, 3 runs (160 atoms): 389 to 431 s each on 16 vCPUs (AMD EPYC)."]}